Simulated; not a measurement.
{"formula": "Ca3Pt8Ga", "space_group": "R3m", "property": "relaxed structure and formation energy", "method": {"name": "r²SCAN", "program": "our DFT code", "known_error": "On alloys and other crystals with few anions or none in our tests, it missed measured formation enthalpies by 0.05 eV per atom and volumes by 1.5% on average. Its competing phases and elements may have used any of our builds. Put on one zero, their energies agreed within 0.13 meV per atom in nine of ten, but about one magnetic run in fifty ended in another state."}, "notes": ["A learned potential took the relaxation's first steps, and DFT finished it. No distortion of lower symmetry was looked for, except any that an order of spins or orbitals brings, so the crystal may be unstable against one.", "The values with spin–orbit coupling rest on a further run, with no atom moved. All the others leave it out. In our tests on six compounds, our DFT code and VASP differed by 0.01 eV per atom on average in the coupling's effect on the formation energy.", "The hull is built from a list of measured and predicted phases of these elements, in the same method. Most of those were relaxed by a learned potential and then loosely by DFT, which in a few left the potential's cell as it was.", "In our tests the cohesive energies of 22 transition metals missed by 0.4 eV per atom on average, and a compound carries its elements' errors in proportion.", "The states at the Fermi level are averaged over about 0.1 eV.", "A label such as Ca1 counts that element's sites, in the structure's order.", "The formation energy is relative to fcc Ca, fcc Pt and α-Ga.", "Our list of phases has no other structure of this formula, so none was compared."], "structure": {"cell": {"a": 5.396, "c": 26.3}, "sites": [["Ca", "3a", 0, 0, 0], ["Ca", "3a", 0, 0, 0.1299], ["Ca", "3a", 0, 0, 0.5158], ["Pt", "3a", 0, 0, 0.3155], ["Pt", "3a", 0, 0, 0.8168], ["Pt", "9b", 0.1663, 0.8337, 0.4], ["Pt", "9b", 0.1665, 0.8335, 0.9001], ["Ga", "3a", 0, 0, 0.6502]], "relaxed_in": "r²SCAN", "before_relaxation": {"source": "a calculated one from the Alexandria database", "space_group": "R3m", "cell": {"a": 5.45, "c": 26.361}, "sites": [["Ca", "3a", 0, 0, 0], ["Ca", "3a", 0, 0, 0.129], ["Ca", "3a", 0, 0, 0.5141], ["Pt", "3a", 0, 0, 0.3153], ["Pt", "3a", 0, 0, 0.8162], ["Pt", "9b", 0.1668, 0.8332, 0.3991], ["Pt", "9b", 0.1666, 0.8334, 0.8998], ["Ga", "3a", 0, 0, 0.6444]]}}, "values": {"formation_energy_eV_per_atom": -0.849, "energy_above_hull_meV_per_atom": 64, "cohesive_energy_eV_per_atom": 5.39, "band_gap_eV": 0.0, "states_at_fermi_level_per_eV_per_atom": 0.43, "unenhanced_sommerfeld_coefficient_mJ_per_K2_per_mol_of_atoms": 1.01, "density_g_per_cm3": 13.15, "volume_Å3_per_atom": 18.42, "magnetic_order": "none", "formation_energy_with_spin_orbit_eV_per_atom": -0.82, "band_gap_with_spin_orbit_eV": 0.0, "states_at_fermi_level_with_spin_orbit_per_eV_per_atom": 0.44, "dimensions_of_bonding": 3, "is_polar": true, "nearest_neighbours_Å": {"Pt–Pt": 2.66, "Pt–Ga": 2.69, "Ca–Pt": 3.01}, "neighbours": {"Ca1": "12 Pt (3 at 3.05, 3 at 3.15 and 6 at 3.22 Å), 3 Ga at 3.15 Å and 1 Ca at 3.42 Å", "Ca2": "12 Pt (3 at 3.14, 3 at 3.16 and 6 at 3.17 Å) and 4 Ca (3 at 3.41 and 1 at 3.42 Å)", "Ca3": "12 Pt (6 at 3.01, 3 at 3.23 and 3 at 3.42 Å), 3 Ca at 3.41 Å and 1 Ga at 3.53 Å", "Pt1": "6 Pt (3 at 2.66 and 3 at 2.71 Å), 3 Ga at 3.12 Å and 3 Ca at 3.15 Å [distorted icosahedron]", "Pt2": "6 Pt at 2.69 Å and 6 Ca (3 at 3.16 and 3 at 3.23 Å) [icosahedron]", "Pt3": "1 Ga at 2.69 Å, 6 Pt (3 at 2.69, 2 at 2.70 and 1 at 2.71 Å) and 5 Ca (2 at 3.17, 2 at 3.22 and 1 at 3.42 Å) [icosahedron]", "Pt4": "6 Pt (1 at 2.66, 1 at 2.69 and 4 at 2.70 Å), 4 Ca (2 at 3.01, 1 at 3.05 and 1 at 3.14 Å) and 2 Ga at 3.48 Å [distorted icosahedron]", "Ga": "12 Pt (3 at 2.69, 3 at 3.12 and 6 at 3.48 Å) and 4 Ca (3 at 3.15 and 1 at 3.53 Å)"}, "lowest_mixture_of_other_formulas": [{"formula": "CaPt2", "space_group": "Fd-3m", "share_of_atoms": 0.75, "formation_energy_eV_per_atom": -1.024, "structure_is_from": "the Materials Project"}, {"formula": "Pt2Ga", "space_group": "Pnma", "share_of_atoms": 0.25, "formation_energy_eV_per_atom": -0.576, "structure_is_by_analogy": true}], "energy_above_that_mixture_meV_per_atom": 64}, "notes_on_the_results": {"notes": ["No lower state came from starting with parallel spins."]}, "run_times": {"relaxation_and_ground_state": ["The learned potential PET-MAD, first guess at the structure, which DFT may not use (12 atoms): 13 s on 4 vCPUs (AMD EPYC).", "Our DFT code, r²SCAN single point, 5 runs (12 atoms): from 25 s (196 k-points, light settings) to 62 s (500 k-points) on 4 vCPUs (Intel Xeon), summing to 3.5 min.", "Our DFT code, r²SCAN relaxation, 2 runs (12 atoms): 12 s (196 k-points, 5 steps) and 22 s (500 k-points, 4 steps) on 16 vCPUs.", "Our DFT code, r²SCAN single point with band energies (12 atoms, 242 k-points, bands at 98 k-points): 12 s on 16 vCPUs (Intel Xeon).", "Our DFT code, r²SCAN single point with density of states (12 atoms, 108 k-points, 864-point k-mesh for the density of states): 21 s on 16 vCPUs (Intel Xeon).", "Our DFT code, r²SCAN+SOC single point with density of states (12 atoms, 108 k-points, 864-point k-mesh for the density of states): 1.9 min on 16 vCPUs (Intel Xeon).", "Together these used 63 vCPU-minutes."]}}